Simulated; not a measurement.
{"formula": "GeNb2Te4", "space_group": "P2_1/c", "property": "spin–orbit splittings at the band edges", "method": {"name": "r²SCAN with spin–orbit coupling", "program": "dft", "known_error": "In our tests on 11 semiconductors with no atom heavier than tellurium, r²SCAN's split-off energies were typically 5% under the measured ones (in Carrier and Wei, arXiv:cond-mat/0403409), while its gaps are usually too narrow, and its spin splittings have had only one test against measurement (Sakano et al., arXiv:1205.3005)."}, "notes": ["The bands, and so the gap, were made self-consistent with spin–orbit coupling, with no atom moved.", "The crystal has an inversion, which with time reversal keeps every level twofold, so no band's spins are split.", "Coordinates of k are in the reciprocal axes of the conventional cell."], "caution": "The crystal's structure or ground state is in some doubt; see the notes after the results.", "values": {"r²SCAN_gap_without_the_coupling_eV": 0.1, "r²SCAN_gap_with_the_coupling_eV": 0.09, "valence_top_at": "near k = (0.06, 0, −0.02)", "conduction_bottom_at": "near k = (0, 0.25, 0)", "valence_spin_splitting_meV": 0, "valence_spin_splitting_coefficient_α_eV_Å": 0, "conduction_spin_splitting_meV": 0, "conduction_spin_splitting_coefficient_α_eV_Å": 0}, "structure": {"cell": {"a": 6.483, "b": 7.947, "c": 15.053, "beta": 107.4}, "sites": [["Ge", "4e", 0.25, 0.1253, 0.2495], ["Nb", "4e", 0.144, 0.715, 0.7499], ["Nb", "4e", 0.3558, 0.0344, 0.7503], ["Te", "4e", 0.0564, 0.011, 0.3813], ["Te", "4e", 0.1266, 0.5112, 0.3819], ["Te", "4e", 0.3733, 0.7387, 0.1185], ["Te", "4e", 0.4447, 0.241, 0.1182]], "relaxed_in": "r²SCAN+rVV10", "starting_structure": "a calculated one from the Materials Project"}, "ground_state": {"method": "r²SCAN+rVV10", "program": "dft", "energy_above_hull_meV_per_atom": 0, "magnetic_order": "none"}, "notes_on_the_results": {"notes": ["Without the coupling, neither edge is a threefold level that lies clear of the other bands, so no split-off energy is given.", "The remaining notes are on the crystal's structure and ground state.", "The ground state's band edges weren't searched for again with spin–orbit coupling, so its gap with that may be too wide.", "In r²SCAN+rVV10, a gap as narrow as this crystal's is often half the real one, or less."]}, "run_times": {"this_property": ["r²SCAN single point, 2 runs (28 atoms): 11 s (18 k-points) and 24 s (60 k-points) on 16 vCPUs.", "r²SCAN single point with band energies, 2 runs (28 atoms, 36 k-points): 84 s (bands at 14 k-points) and 2.0 min (bands at 92 k-points) on 4 vCPUs (Intel Xeon).", "r²SCAN+SOC single point with band energies (28 atoms, 24 k-points, with a search for the band edges over many further k-points): 57 s on 16 vCPUs (AMD EPYC).", "Together these used 38 vCPU-minutes."]}}